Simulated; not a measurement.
{"formula": "C19H16O", "space_group": "Cc", "property": "band gap", "method": {"name": "HSE06, without phonons or spin–orbit coupling, but for the values that name the coupling", "program": "dft", "known_error": ""}, "notes": ["Coordinates of k are in the reciprocal axes of the conventional cell."], "values": {"band_gap_eV": 3.08, "gap_type": "direct", "valence_top_at": "zone-boundary point k = (0.5, 0.5, 0)", "conduction_bottom_at": "zone-boundary point k = (0.5, 0.5, 0)", "least_direct_gap_eV": 3.08, "band_gap_with_spin_orbit_eV": 3.08}, "structure": {"cell": {"a": 26.616, "b": 7.493, "c": 6.959, "beta": 103.32}, "sites": [["C", "4a", 0, 0.0735, 0], ["C", "4a", 0.0125, 0.2657, 0.5202], ["C", "4a", 0.0676, 0.2517, 0.5027], ["C", "4a", 0.0831, 0.3379, 0.3481], ["C", "4a", 0.1045, 0.1585, 0.6418], ["C", "4a", 0.1343, 0.3325, 0.3326], ["C", "4a", 0.1555, 0.1516, 0.6256], ["C", "4a", 0.1707, 0.239, 0.4717], ["C", "4a", 0.2454, 0.2029, 0.0815], ["C", "4a", 0.2588, 0.3467, 0.9766], ["C", "4a", 0.2826, 0.0757, 0.1611], ["C", "4a", 0.309, 0.3663, 0.9549], ["C", "4a", 0.3326, 0.0931, 0.1368], ["C", "4a", 0.3471, 0.2403, 0.0364], ["C", "4a", 0.4009, 0.2534, 0.0254], ["C", "4a", 0.4102, 0.4057, 0.5013], ["C", "4a", 0.4278, 0.4035, 0.0096], ["C", "4a", 0.4589, 0.2999, 0.5018], ["C", "4a", 0.4825, 0.4037, 0.0077], ["H", "4a", 0.011, 0.3279, 0.662], ["H", "4a", 0.039, 0.1131, -0.0006], ["H", "4a", 0.0545, 0.409, 0.2383], ["H", "4a", 0.0935, 0.0902, 0.7636], ["H", "4a", 0.1453, 0.4021, 0.2116], ["H", "4a", 0.1835, 0.0792, 0.7355], ["H", "4a", 0.2107, 0.2338, 0.4612], ["H", "4a", 0.2061, 0.1883, 0.0969], ["H", "4a", 0.2296, 0.4432, 0.9096], ["H", "4a", 0.2726, -0.038, 0.2412], ["H", "4a", 0.318, 0.4775, 0.8696], ["H", "4a", 0.3617, -0.0059, 0.1982], ["H", "4a", 0.3816, 0.3718, 0.3668], ["H", "4a", 0.3936, 0.3672, 0.6252], ["H", "4a", 0.4217, 0.1272, 0.0424], ["H", "4a", 0.4916, 0.1408, 0.9099], ["O", "4a", 0.4619, 0.1368, 0.5042]], "relaxed_in": "r²SCAN+rVV10", "starting_structure": "a measured one from the Crystallography Open Database"}, "ground_state": {"method": "r²SCAN+rVV10", "program": "dft", "energy_above_hull_meV_per_atom": 174, "band_gap_eV": 2.39, "magnetic_order": "none"}, "notes_on_the_results": {"notes": ["Spin–orbit coupling doesn't change the gap in r²SCAN on this structure, and so is taken not to change HSE06's.", "The remaining notes are on the crystal's structure and ground state.", "Its volume ends 7% smaller than in the measured structure from which it began. The calculation leaves out thermal and zero-point expansion."]}, "run_times": {"this_property": ["HSE06 single point with band energies (72 atoms, 15 k-points, bands at 5 k-points): 42 s on 32 vCPUs (Intel Xeon).", "r²SCAN single point, 2 runs (72 atoms): 10 s (15 k-points) and 33 s (64 k-points) on 16 vCPUs (Intel Xeon).", "r²SCAN single point with band energies, 3 runs (72 atoms, 15 k-points): from 23 s (bands at 61 k-points) to 32 s (bands at 20 k-points) on 16 vCPUs, summing to 78 s.", "r²SCAN+SOC single point with band energies (72 atoms, 15 k-points, with a search for the band edges over many further k-points): 95 s on 16 vCPUs (Intel Xeon).", "Together these used 80 vCPU-minutes.", "Of these, the runs added for a study of the band edges with spin–orbit coupling (methods run: r²SCAN, r²SCAN+SOC) used 58 vCPU-minutes.", "A calculation may also rest on runs that weren't added for it."]}}